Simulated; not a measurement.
{"formula": "La2ScGaO6", "space_group": "P2_1/c", "property": "large polarons", "method": {"name": "r²SCAN, by Fröhlich's model and Feynman's solution of it, from the band masses, the Born charges and the vibrations at Γ", "program": "dft", "known_error": "In our tests on six simple semiconductors and halides, the electrons' coupling lay within 20% of the value that follows from measurements in five (listed by Devreese, arXiv:cond-mat/0004497) and was half of it in CuCl (whose measured phonon we took from memory), and holes, edges of d or f bands and compounds of Pb, Bi or Po weren't tested."}, "notes": ["Masses are in electron masses, at the polar phonons' energy from each band edge, and α is the Fröhlich coupling. The model leaves out short-range forces, which can trap a carrier whatever its α.", "Here k is in the reciprocal vectors of the cell that is given.", "The remaining notes are on the crystal's structure and ground state.", "The gap in r²SCAN is typically 20 to 30% too narrow, by our tests."], "values": {"electron_frohlich_coupling": null, "electron_polaron_binding_meV": null, "electron_polaron_mass_m_e": null, "hole_frohlich_coupling": 3.01, "hole_polaron_binding_meV": 214, "hole_polaron_mass_m_e": 3.1, "mean_longitudinal_polar_phonon_meV": 68}, "structure": {"cell": {"a": 5.601, "b": 5.644, "c": 9.705, "beta": 125.02}, "sites": [["La", "4e", 0.2592, 0.0345, 0.7507], ["Sc", "2a", 0, 0, 0], ["Ga", "2d", 0.5, 0, 0.5], ["O", "4e", 0.1731, 0.0193, 0.2559], ["O", "4e", 0.2643, 0.7078, 0.0441], ["O", "4e", 0.3374, 0.2181, 0.0444]], "relaxed_in": "r²SCAN", "starting_structure": "a calculated one from the Alexandria database"}, "ground_state": {"method": "r²SCAN", "program": "dft", "energy_above_hull_meV_per_atom": 9, "magnetic_order": "none"}, "notes_on_the_results": {"notes": ["ε∞ is 4.63 and ε₀ is 27.8, and 1/ε∞ − 1/ε₀, as a mean over directions, is 0.180. The longitudinal polar modes that screen most lie between 57 and 81 meV.", "Electrons, at the zone-boundary point k = (0.5, 0, 0): the conductivity mass is 4.1, and α uses ⟨√m⟩² = 3.4, over 2 bands. Summed over the polar modes, α is 4.76, and with a mean phonon of 68 meV the length √(ħ/2mω) is 4.0 Å. The polaron is bound by 350 meV, and its mass is 20. With the band's anisotropy, the coupling adds to the polaron's mass, to first order, as α = 6.05 would in a round band. The bands' mixing, which is left out, would make the polaron heavier. By direction and band, the masses run from about 1.6 to 18 or more, so one mass stands for them only roughly. The polaron's mass is unsure, since at so strong a coupling it rises steeply with any error in α, and the carrier may trap itself. Many carriers would lie further from the edge than the band was followed, so the conductivity mass and the polaron's mass are rough. None of these numbers for the electrons counts as a value, since in r²SCAN another valley at Γ, or a flat stretch of the band, lies within 0.05 eV of their edge, and the model leaves that out.", "Holes, at the zone-boundary point k = (0.5, 0, 0): the conductivity mass is 1.6, and α uses ⟨√m⟩² = 1.4. Summed over the polar modes, α is 3.01, and with a mean phonon of 68 meV the length √(ħ/2mω) is 6.4 Å. The polaron is bound by 214 meV, and its mass is 3.1.", "Each band within 0.12 eV of an edge is calculated out to 0.4 Å⁻¹ from it, and interpolated smoothly between the calculated directions. The conductivity mass is from the carriers' mean squared speed in those bands, by Boltzmann's weights. Their kT is set to two fifths of the phonons' energy, so that a parabolic band's current would be carried at that energy.", "For the coupling and the range of masses, a band is taken as a parabola in each direction, which understates α and the polaron's mass where it flattens further out. Where it doesn't reach the phonons' energy, the parabola is fitted where it comes nearest to that, and is rough. In the coupling, a split-off band counts by its Boltzmann factor at 300 K, or is left out if it's over 0.04 eV away and flat in some direction. A polaron's mass is the conductivity mass times the factor that Feynman's whole solution gives for the ellipsoid that best fits its band."]}, "run_times": {"this_property": ["r²SCAN DFPT Γ-point phonons, permittivity and Born charges with their ground state (20 atoms, 36 k-points, further k-points of its own for the field's response): 27 s on 16 vCPUs (AMD EPYC).", "r²SCAN single point with band energies (20 atoms, 36 k-points, bands at 105 k-points): 6 s on 16 vCPUs (AMD EPYC).", "r²SCAN single point with band energies, 3 runs (20 atoms, 36 k-points): from 15 s (bands at 19 k-points) to 25 s (bands at 23 k-points) on 4 vCPUs (Intel Xeon), summing to 62 s.", "Together these used 13 vCPU-minutes."]}}